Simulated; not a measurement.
{"material": "WNi₄ on InGaAs₂(001)", "family": "metallic compounds on III–V and II–VI semiconductors", "design": {"semiconductor": "InGaAs2", "face": "(001)", "contact": "WNi4"}, "name": "WNi₄ on InGaAs₂(001)", "semiconductor": "InGaAs2", "semiconductor_face": "(001)", "contact": "WNi4", "contact_structure": "relaxed from COD 1523560", "contact_space_group": "I4/m", "spin": "none, so any magnetic order is left out", "terminating_element": null, "segregated_element": null, "method": "Periodic cells of alternating semiconductor and contact, each with two interfaces and its own orientation of the contact, which takes the strain. The learned potential PET-MAD chose each cell's endings and arrangement. Our DFT code then relaxed all but the semiconductor's middle in r²SCAN (PAW, 480 eV). A barrier joins r²SCAN's Fermi level to the bulk's HSE06 band edges through the electrostatic potential in that middle, with spin–orbit coupling in the valence edge. It and the interface energy are means of the cell's two interfaces. The interface energy is against the bulk semiconductor and the strained contact, whose strain energy is the learned potential's, at the chemical potentials given, which are in the middle of any range that is left free, and against the pure element for any added atoms. That with no reservoir has each cell at the potentials that favour it least, of those that the two crystals allow with the difference between the two mixed elements held as given. A relaxation has settled once its forces are under 0.12 eV/Å and the next step promises under 0.03 eV, or once they are under 0.35 eV/Å and two steps have gained under 0.03 eV.", "check_against_measurements": {"summary": "This method failed its comparison with measurements on such contacts. Against 47 published barriers of cleanly laid contacts on III–V crystals, nearly all pure metals and two on an antimony-covered face, it was 0.30 eV off (root mean square), and 0.19 eV too low on average. The difference between two contacts on one crystal was 0.22 eV off, which is worse than the 0.17 eV of predicting none, though the difference between two semiconductors under one metal did beat that. These compounds, the ordered alloys and interface energies are unchecked. So these values are this method's, and aren't known to be a real contact's.", "properties": {}}, "notes": ["arsenic's chemical potential is against its layers as r²SCAN relaxed them, which lie much further apart than in grey arsenic", "every interface is clean and at 0 K; the search lets the outer 3 to 4 Å of each crystal mix, which for a reactive metal can take up most or all of the contact, as that may be only 11 Å thick", "the search is short and can miss the lowest arrangement, and the barriers have no image lowering or band bending", "the k-mesh is shifted to leave out the zone's centre, so states at a band's very edge aren't sampled; a negative barrier means that the Fermi level lies in the band, and its size is rough", "VASP supplied the band edges' small steps from the k-mesh to the true extrema, and the spin–orbit shift", "the two mixed elements' chemical potentials differ as the energies of formation of InAs and GaAs do, or as nearly as the contact allows", "InGaAs₂ is an ordered crystal, which stands for the alloy with equal parts"], "caution": "Some of these results are doubtful; see the notes after them.", "electron_barrier_eV": -0.02, "hole_barrier_eV": 0.53, "hse06_band_gap_eV": 0.52, "interface_energy_J_per_m2": 0.64, "interface_energy_with_no_reservoir_J_per_m2": 0.82, "values_are": "means over the cells", "cells_without_a_result": 0, "barrier_standard_error_eV": 0.08, "barrier_standard_error_is": "from these cells' scatter", "chemical_potentials_against_the_elements_eV": {"In": -0.36, "Ga": -0.49, "As": -0.36, "W": -0.15, "Ni": -0.04}, "cells": [{"contact_face": "(110)", "contact_strains_percent": [3.4, 1.3], "area_angstrom2": 103.5, "formula": "As54Ga25In25Ni112W21", "electron_barrier_eV": -0.15, "hole_barrier_eV": 0.67, "interface_energy_J_per_m2": 0.5, "k_mesh": [4, 2, 1], "largest_force_eV_per_angstrom": 0.026, "relaxation_settled": true, "thickest_mixed_layer_angstrom": 0.0, "contact_atoms": 133, "contact_atoms_over_3.6_angstrom_from_the_semiconductors": 77, "structure_from_the_learned_potential": {"lattice_angstrom": [[-8.308, 0.0, 0.0], [-4.154, -12.462, 0.0], [-1.542, 0.784, 39.824]], "species": ["W", "W", "W", "W", "W", "W", "W", "Ni", "Ni", "Ni", "Ni", "Ni", "Ni", "Ni", "Ni", "Ni", "Ni", "Ni", "Ni", "Ni", "Ni", "Ni", "Ni", "Ni", "Ni", "Ni", "Ni", "Ni", "Ni", "Ni", "Ni", "Ni", "Ni", "Ni", "Ni", "As", "As", "As", "As", "Ga", "As", "As", "In", "In", "In", "In", "In", "In", "As", "As", "As", "As", "As", "As", "Ga", "Ga", "Ga", "Ga", "Ga", "Ga", "As", "As", "As", "As", "As", "As", "In", "In", "In", "In", "In", "In", "As", "As", "As", "As", "As", "As", "Ga", "Ga", "Ga", "Ga", "Ga", "Ga", "As", "As", "As", "As", "As", "As", "In", "In", "In", "In", "In", "In", "As", "As", "As", "As", "As", "As", "Ga", "Ga", "Ga", "Ga", "Ga", "Ga", "As", "As", "As", "As", "As", "As", "In", "In", "In", "In", "In", "In", "As", "As", "As", "As", "As", "As", "Ga", "Ga", "Ga", "Ga", "Ga", "In", "Ga", "As", "As", "As", "As", "As", "As", "Ni", "Ni", "Ni", "Ni", "Ni", "Ni", "Ni", "Ni", "Ni", "Ni", "Ni", "Ni", "Ni", "Ni", "Ni", "Ni", "Ni", "Ni", "Ni", "Ni", "Ni", "Ni", "Ni", "Ni", "Ni", "Ni", "Ni", "Ni", "W", "W", "W", "W", "W", "W", "W", "Ni", "Ni", "Ni", "Ni", "Ni", "Ni", "Ni", "Ni", "Ni", "Ni", "Ni", "Ni", "Ni", "Ni", "Ni", "Ni", "Ni", "Ni", "Ni", "Ni", "Ni", "Ni", "Ni", "Ni", "Ni", "Ni", "Ni", "Ni", "W", "W", "W", "W", "W", "W", "W", "Ni", "Ni", "Ni", "Ni", "Ni", "Ni", "Ni", "Ni", "Ni", "Ni", "Ni", "Ni", "Ni", "Ni", "Ni", "Ni", "Ni", "Ni", "Ni", "Ni", "Ni", "Ni", "Ni", "Ni", "Ni", "Ni", "Ni", "Ni"], "cartesian_positions_angstrom": [[-8.817, -8.606, -16.0], [-8.818, -12.158, -15.999], [-4.665, -3.255, -15.982], [-8.819, -5.046, -15.984], [-4.654, -6.814, -15.977], [-0.501, -1.487, -15.978], [-4.652, -10.382, -15.975], [-2.965, -1.49, -15.196], [-7.119, -6.81, -15.198], [-7.118, -10.382, -15.193], [-2.971, -8.603, -15.179], [-11.279, -12.161, -15.178], [-2.979, -5.036, -15.167], [-7.134, -3.265, -15.168], [-9.644, -10.382, -14.468], [-5.495, -1.462, -14.433], [-9.648, -6.839, -14.434], [-5.487, -5.028, -14.426], [-1.332, -3.274, -14.426], [-5.453, -8.591, -14.422], [-5.453, -12.174, -14.422], [-7.871, -12.172, -13.691], [-7.871, -8.592, -13.692], [-3.773, -3.227, -13.624], [-7.927, -5.074, -13.623], [-3.742, -10.382, -13.618], [-3.754, -6.819, -13.609], [-7.909, -1.484, -13.608], [-6.204, -10.381, -12.777], [-2.111, -1.477, -12.73], [-6.266, -6.822, -12.731], [-2.145, -5.044, -12.692], [-10.431, -12.092, -12.678], [-6.299, -3.254, -12.692], [-10.431, -8.668, -12.681], [-8.714, -6.929, -12.342], [-4.56, -1.372, -12.342], [-4.586, -4.988, -12.308], [-8.741, -3.315, -12.307], [-8.583, -10.38, -12.357], [-4.57, -12.187, -12.256], [-4.569, -8.578, -12.255], [-10.566, -10.387, -10.519], [-2.106, -5.875, -10.285], [-6.26, -2.43, -10.283], [-6.347, -10.389, -10.28], [-6.239, -6.346, -10.254], [-2.086, -1.958, -10.253], [-4.19, -10.379, -8.737], [-8.466, -10.384, -8.714], [-4.176, -2.129, -8.651], [-8.329, -6.17, -8.652], [-4.14, -6.259, -8.653], [-8.294, -2.039, -8.652], [-8.326, -8.313, -7.31], [-8.285, -4.119, -7.259], [-4.138, -8.338, -7.293], [-4.131, -4.18, -7.26], [-4.171, 0.013, -7.307], [0.017, 0.042, -7.294], [-10.383, -8.312, -5.928], [-2.056, -4.155, -5.917], [-6.233, -8.312, -5.952], [-6.21, -4.153, -5.917], [-6.229, 0.003, -5.927], [-2.078, 0.004, -5.951], [-10.385, -10.385, -4.323], [-2.077, -6.231, -4.323], [-6.231, -10.385, -4.323], [-6.231, -6.231, -4.323], [-6.231, -2.077, -4.323], [-2.077, -2.077, -4.323], [-8.308, -10.385, -2.726], [-8.308, -6.231, -2.726], [-4.154, -10.385, -2.726], [-4.154, -6.231, -2.726], [-4.154, -2.077, -2.726], [-8.308, -2.077, -2.726], [-8.308, -8.308, -1.363], [-8.308, -4.154, -1.363], [-4.154, -8.308, -1.363], [-4.154, -4.154, -1.363], [-4.154, 0.0, -1.363], [0.0, 0.0, -1.363], [-10.385, -8.308, 0.0], [-2.077, -4.154, 0.0], [-6.231, -8.308, 0.0], [-6.231, -4.154, 0.0], [-6.231, 0.0, 0.0], [-2.077, 0.0, 0.0], [-10.385, -10.385, 1.597], [-2.077, -6.231, 1.597], [-6.231, -10.385, 1.597], [-6.231, -6.231, 1.597], [-6.231, -2.077, 1.597], [-2.077, -2.077, 1.597], [-8.308, -10.385, 3.195], [-8.308, -6.231, 3.195], [-4.154, -10.385, 3.195], [-4.154, -6.231, 3.195], [-4.154, -2.077, 3.195], [-8.308, -2.077, 3.195], [-8.308, -8.308, 4.557], [-8.308, -4.154, 4.557], [-4.154, -8.308, 4.557], [-4.154, -4.154, 4.557], [-4.154, 0.0, 4.557], [0.0, 0.0, 4.557], [-10.399, -8.315, 5.928], [-2.105, -4.168, 5.947], [-6.22, -8.304, 5.939], [-6.201, -4.17, 5.955], [-6.222, 0.004, 5.928], [-2.084, 0.006, 5.918], [-2.111, -2.062, 7.5], [-6.228, -10.39, 7.513], [-6.151, -2.066, 7.515], [-10.4, -10.386, 7.52], [-2.129, -6.257, 7.533], [-6.18, -6.248, 7.561], [-8.287, -2.164, 9.036], [-8.32, -6.174, 9.081], [-8.309, -10.264, 9.118], [-4.162, -10.561, 9.143], [-4.12, -1.929, 9.225], [-4.142, -6.399, 9.268], [-8.522, -4.143, 10.462], [-8.419, -8.186, 10.477], [-0.139, -0.206, 10.49], [-8.396, -12.262, 10.587], [-4.229, -8.566, 10.623], [-4.09, -4.159, 10.8], [-2.155, -2.457, 12.227], [-6.425, -0.682, 12.218], [-6.357, -11.38, 12.22], [-6.42, -7.82, 12.221], [-10.495, -9.591, 12.222], [-6.535, -4.248, 12.249], [-2.139, -6.069, 12.269], [-0.598, -0.63, 12.756], [-8.898, -7.859, 12.761], [-4.747, -9.525, 12.759], [-8.918, -11.434, 12.755], [-8.912, -4.263, 12.769], [-4.767, -2.489, 12.797], [-4.784, -6.026, 12.798], [-3.123, -4.278, 13.55], [-3.11, -0.682, 13.57], [-7.255, -9.611, 13.581], [-7.277, -2.454, 13.583], [-3.112, -7.81, 13.582], [-11.41, -11.353, 13.584], [-7.256, -6.054, 13.591], [-5.564, -4.254, 14.404], [-5.556, -0.704, 14.404], [-9.7, -9.606, 14.406], [-5.546, -11.356, 14.406], [-5.56, -7.811, 14.416], [-1.372, -2.466, 14.432], [-9.692, -6.038, 14.427], [-3.873, -2.477, 15.144], [-8.044, -4.252, 15.163], [-8.045, -0.685, 15.159], [-8.042, -11.378, 15.161], [-3.888, -6.036, 15.162], [-8.044, -7.823, 15.168], [-3.887, -9.592, 15.164], [-2.209, -4.246, 15.941], [-2.208, -0.693, 15.942], [-10.516, -11.379, 15.953], [-10.517, -7.82, 15.954], [-6.363, -2.475, 15.954], [-6.365, -9.595, 15.959], [-6.362, -6.034, 15.962], [-4.671, -4.252, 16.727], [-8.816, -2.472, 16.75], [-4.67, -0.699, 16.728], [-4.673, -7.814, 16.735], [-8.822, -6.036, 16.743], [-4.673, -11.374, 16.734], [-8.827, -9.6, 16.737], [-7.16, -4.255, 17.545], [-3.004, -2.474, 17.536], [-7.16, -0.694, 17.542], [-7.162, -7.817, 17.548], [-3.005, -6.035, 17.537], [-7.162, -11.379, 17.544], [-11.315, -9.599, 17.542], [-5.477, -6.034, 18.307], [-9.633, -4.254, 18.303], [-5.478, -2.476, 18.304], [-5.48, -9.597, 18.307], [-9.633, -7.818, 18.305], [-1.326, -0.693, 18.304], [-9.632, -11.38, 18.305], [-7.964, -6.035, 19.119], [-3.812, -4.255, 19.11], [-7.964, -2.475, 19.116], [-7.966, -9.599, 19.118], [-3.813, -7.815, 19.11], [-3.812, -0.697, 19.114], [-3.813, -11.379, 19.111], [-6.28, -7.816, 19.901], [-2.126, -6.034, 19.891], [-6.278, -4.255, 19.9], [-6.281, -11.379, 19.899], [-10.435, -9.598, 19.894], [-2.126, -2.475, 19.894], [-6.279, -0.697, 19.895], [-4.596, -6.034, 20.683], [-8.75, -4.254, 20.68], [-4.595, -2.477, 20.682], [-4.599, -9.598, 20.68], [-8.75, -7.816, 20.683], [-0.443, -0.698, 20.682], [-8.75, -11.38, 20.683], [-7.08, -6.035, 21.494], [-2.928, -4.257, 21.486], [-7.082, -2.476, 21.489], [-7.079, -9.598, 21.494], [-2.932, -7.815, 21.479], [-2.927, -0.699, 21.492], [-11.241, -11.382, 21.48], [-5.401, -7.814, 22.26], [-9.554, -6.034, 22.25], [-5.4, -4.253, 22.261], [-5.402, -11.382, 22.26], [-9.551, -9.598, 22.249], [-1.247, -2.481, 22.258], [-5.4, -0.7, 22.252], [-7.885, -7.816, 23.067], [-3.741, -6.034, 23.061], [-7.892, -4.252, 23.062], [-7.885, -11.381, 23.067], [-3.746, -9.598, 23.041], [-3.738, -2.482, 23.063], [-7.896, -0.7, 23.061]]}, "structure_relaxed_in_r2scan": {"lattice_angstrom": [[-8.308, 0.0, 0.0], [-4.154, -12.462, 0.0], [-1.481, 0.782, 39.794]], "species": ["W", "W", "W", "W", "W", "W", "W", "Ni", "Ni", "Ni", "Ni", "Ni", "Ni", "Ni", "Ni", "Ni", "Ni", "Ni", "Ni", "Ni", "Ni", "Ni", "Ni", "Ni", "Ni", "Ni", "Ni", "Ni", "Ni", "Ni", "Ni", "Ni", "Ni", "Ni", "Ni", "As", "As", "As", "As", "Ga", "As", "As", "In", "In", "In", "In", "In", "In", "As", "As", "As", "As", "As", "As", "Ga", "Ga", "Ga", "Ga", "Ga", "Ga", "As", "As", "As", "As", "As", "As", "In", "In", "In", "In", "In", "In", "As", "As", "As", "As", "As", "As", "Ga", "Ga", "Ga", "Ga", "Ga", "Ga", "As", "As", "As", "As", "As", "As", "In", "In", "In", "In", "In", "In", "As", "As", "As", "As", "As", "As", "Ga", "Ga", "Ga", "Ga", "Ga", "Ga", "As", "As", "As", "As", "As", "As", "In", "In", "In", "In", "In", "In", "As", "As", "As", "As", "As", "As", "Ga", "Ga", "Ga", "Ga", "Ga", "In", "Ga", "As", "As", "As", "As", "As", "As", "Ni", "Ni", "Ni", "Ni", "Ni", "Ni", "Ni", "Ni", "Ni", "Ni", "Ni", "Ni", "Ni", "Ni", "Ni", "Ni", "Ni", "Ni", "Ni", "Ni", "Ni", "Ni", "Ni", "Ni", "Ni", "Ni", "Ni", "Ni", "W", "W", "W", "W", "W", "W", "W", "Ni", "Ni", "Ni", "Ni", "Ni", "Ni", "Ni", "Ni", "Ni", "Ni", "Ni", "Ni", "Ni", "Ni", "Ni", "Ni", "Ni", "Ni", "Ni", "Ni", "Ni", "Ni", "Ni", "Ni", "Ni", "Ni", "Ni", "Ni", "W", "W", "W", "W", "W", "W", "W", "Ni", "Ni", "Ni", "Ni", "Ni", "Ni", "Ni", "Ni", "Ni", "Ni", "Ni", "Ni", "Ni", "Ni", "Ni", "Ni", "Ni", "Ni", "Ni", "Ni", "Ni", "Ni", "Ni", "Ni", "Ni", "Ni", "Ni", "Ni"], "cartesian_positions_angstrom": [[-8.84, -8.605, -16.001], [-8.839, -12.157, -16.001], [-4.69, -3.256, -15.979], [-8.843, -5.044, -15.982], [-4.677, -6.813, -15.974], [-0.521, -1.487, -15.976], [-4.67, -10.381, -15.976], [-2.992, -1.491, -15.2], [-7.147, -6.81, -15.198], [-7.144, -10.382, -15.204], [-2.994, -8.603, -15.174], [-11.302, -12.159, -15.174], [-3.006, -5.032, -15.162], [-7.159, -3.268, -15.161], [-9.654, -10.382, -14.468], [-5.508, -1.464, -14.432], [-9.662, -6.837, -14.433], [-5.504, -5.031, -14.425], [-1.35, -3.267, -14.428], [-5.463, -8.593, -14.435], [-5.461, -12.169, -14.434], [-7.874, -12.163, -13.708], [-7.875, -8.601, -13.709], [-3.792, -3.215, -13.628], [-7.95, -5.084, -13.63], [-3.75, -10.38, -13.621], [-3.762, -6.819, -13.614], [-7.916, -1.48, -13.616], [-6.204, -10.383, -12.775], [-2.126, -1.461, -12.735], [-6.281, -6.841, -12.737], [-2.17, -5.033, -12.683], [-10.419, -12.084, -12.675], [-6.326, -3.265, -12.686], [-10.42, -8.675, -12.669], [-8.695, -6.942, -12.343], [-4.544, -1.354, -12.34], [-4.577, -4.984, -12.307], [-8.736, -3.313, -12.309], [-8.568, -10.38, -12.363], [-4.559, -12.188, -12.266], [-4.562, -8.572, -12.267], [-10.585, -10.378, -10.54], [-2.075, -5.908, -10.3], [-6.227, -2.402, -10.299], [-6.371, -10.385, -10.289], [-6.207, -6.342, -10.275], [-2.053, -1.964, -10.273], [-4.208, -10.383, -8.727], [-8.487, -10.385, -8.693], [-4.15, -2.125, -8.642], [-8.304, -6.181, -8.643], [-4.121, -6.261, -8.644], [-8.274, -2.044, -8.644], [-8.32, -8.318, -7.308], [-8.271, -4.126, -7.268], [-4.142, -8.338, -7.297], [-4.117, -4.18, -7.267], [-4.166, 0.012, -7.307], [0.012, 0.034, -7.298], [-10.385, -8.309, -5.923], [-2.045, -4.154, -5.91], [-6.233, -8.313, -5.938], [-6.199, -4.154, -5.91], [-6.231, 0.001, -5.923], [-2.078, 0.005, -5.938], [-10.385, -10.385, -4.323], [-2.077, -6.231, -4.323], [-6.231, -10.385, -4.323], [-6.231, -6.231, -4.323], [-6.231, -2.077, -4.323], [-2.077, -2.077, -4.323], [-8.308, -10.385, -2.726], [-8.308, -6.231, -2.726], [-4.154, -10.385, -2.726], [-4.154, -6.231, -2.726], [-4.154, -2.077, -2.726], [-8.308, -2.077, -2.726], [-8.308, -8.308, -1.363], [-8.308, -4.154, -1.363], [-4.154, -8.308, -1.363], [-4.154, -4.154, -1.363], [-4.154, 0.0, -1.363], [0.0, 0.0, -1.363], [-10.385, -8.308, 0.0], [-2.077, -4.154, 0.0], [-6.231, -8.308, 0.0], [-6.231, -4.154, 0.0], [-6.231, 0.0, 0.0], [-2.077, 0.0, 0.0], [-10.385, -10.385, 1.597], [-2.077, -6.231, 1.597], [-6.231, -10.385, 1.597], [-6.231, -6.231, 1.597], [-6.231, -2.077, 1.597], [-2.077, -2.077, 1.597], [-8.308, -10.385, 3.195], [-8.308, -6.231, 3.195], [-4.154, -10.385, 3.195], [-4.154, -6.231, 3.195], [-4.154, -2.077, 3.195], [-8.308, -2.077, 3.195], [-8.308, -8.308, 4.557], [-8.308, -4.154, 4.557], [-4.154, -8.308, 4.557], [-4.154, -4.154, 4.557], [-4.154, 0.0, 4.557], [0.0, 0.0, 4.557], [-10.399, -8.312, 5.918], [-2.103, -4.162, 5.939], [-6.226, -8.303, 5.928], [-6.207, -4.168, 5.939], [-6.227, 0.013, 5.908], [-2.084, 0.003, 5.908], [-2.123, -2.058, 7.518], [-6.236, -10.391, 7.517], [-6.151, -2.058, 7.504], [-10.416, -10.384, 7.527], [-2.14, -6.256, 7.541], [-6.187, -6.245, 7.568], [-8.282, -2.147, 9.023], [-8.333, -6.162, 9.088], [-8.326, -10.258, 9.116], [-4.181, -10.549, 9.152], [-4.146, -1.92, 9.218], [-4.159, -6.39, 9.271], [-8.566, -4.113, 10.486], [-8.456, -8.182, 10.496], [-0.156, -0.201, 10.512], [-8.438, -12.26, 10.592], [-4.289, -8.542, 10.644], [-4.135, -4.154, 10.831], [-2.17, -2.465, 12.24], [-6.427, -0.69, 12.228], [-6.384, -11.388, 12.23], [-6.44, -7.82, 12.236], [-10.521, -9.593, 12.232], [-6.566, -4.257, 12.274], [-2.196, -6.077, 12.283], [-0.614, -0.645, 12.756], [-8.91, -7.862, 12.768], [-4.737, -9.534, 12.755], [-8.907, -11.433, 12.752], [-8.943, -4.265, 12.78], [-4.763, -2.491, 12.801], [-4.78, -6.015, 12.796], [-3.147, -4.272, 13.574], [-3.131, -0.684, 13.586], [-7.264, -9.613, 13.589], [-7.294, -2.453, 13.586], [-3.134, -7.815, 13.606], [-11.422, -11.364, 13.589], [-7.275, -6.056, 13.593], [-5.574, -4.253, 14.42], [-5.564, -0.7, 14.416], [-9.714, -9.609, 14.421], [-5.557, -11.361, 14.416], [-5.567, -7.817, 14.423], [-1.385, -2.464, 14.447], [-9.708, -6.043, 14.436], [-3.872, -2.474, 15.153], [-8.036, -4.254, 15.16], [-8.04, -0.688, 15.161], [-8.039, -11.374, 15.164], [-3.889, -6.039, 15.173], [-8.039, -7.822, 15.167], [-3.884, -9.604, 15.168], [-2.215, -4.249, 15.95], [-2.214, -0.695, 15.95], [-10.519, -11.376, 15.962], [-10.522, -7.82, 15.964], [-6.367, -2.472, 15.961], [-6.367, -9.599, 15.966], [-6.365, -6.04, 15.967], [-4.683, -4.252, 16.726], [-8.829, -2.473, 16.75], [-4.684, -0.699, 16.728], [-4.687, -7.817, 16.731], [-8.836, -6.034, 16.742], [-4.69, -11.376, 16.735], [-8.841, -9.6, 16.737], [-7.155, -4.256, 17.533], [-3.005, -2.471, 17.531], [-7.159, -0.694, 17.532], [-7.159, -7.815, 17.539], [-3.005, -6.033, 17.531], [-7.162, -11.378, 17.536], [-11.316, -9.602, 17.535], [-5.469, -6.035, 18.306], [-9.62, -4.256, 18.303], [-5.47, -2.477, 18.303], [-5.471, -9.597, 18.31], [-9.621, -7.819, 18.308], [-1.316, -0.696, 18.305], [-9.625, -11.382, 18.308], [-7.941, -6.034, 19.105], [-3.787, -4.254, 19.096], [-7.94, -2.476, 19.103], [-7.943, -9.598, 19.106], [-3.79, -7.816, 19.096], [-3.788, -0.698, 19.102], [-3.792, -11.38, 19.1], [-6.266, -7.817, 19.892], [-2.112, -6.034, 19.883], [-6.264, -4.256, 19.891], [-6.268, -11.381, 19.89], [-10.423, -9.598, 19.884], [-2.11, -2.478, 19.886], [-6.266, -0.699, 19.887], [-4.591, -6.035, 20.668], [-8.743, -4.257, 20.669], [-4.59, -2.48, 20.669], [-4.595, -9.599, 20.669], [-8.744, -7.817, 20.671], [-0.438, -0.701, 20.669], [-8.744, -11.381, 20.672], [-7.061, -6.033, 21.47], [-2.909, -4.256, 21.463], [-7.062, -2.478, 21.467], [-7.062, -9.597, 21.472], [-2.912, -7.813, 21.456], [-2.907, -0.7, 21.469], [-11.221, -11.383, 21.457], [-5.369, -7.813, 22.246], [-9.527, -6.036, 22.239], [-5.37, -4.255, 22.249], [-5.371, -11.387, 22.245], [-9.524, -9.6, 22.232], [-1.217, -2.484, 22.248], [-5.372, -0.702, 22.24], [-7.836, -7.815, 23.041], [-3.695, -6.034, 23.039], [-7.844, -4.255, 23.041], [-7.836, -11.385, 23.041], [-3.699, -9.599, 23.016], [-3.69, -2.483, 23.04], [-7.849, -0.702, 23.039]]}}, {"contact_face": "(110)", "contact_strains_percent": [3.4, -5.5], "area_angstrom2": 69.0, "formula": "As36Ga18In16Ni80W15", "electron_barrier_eV": -0.16, "hole_barrier_eV": 0.68, "interface_energy_J_per_m2": 0.54, "k_mesh": [4, 4, 1], "largest_force_eV_per_angstrom": 0.049, "relaxation_settled": true, "thickest_mixed_layer_angstrom": 0.0, "contact_atoms": 95, "contact_atoms_over_3.6_angstrom_from_the_semiconductors": 55, "structure_from_the_learned_potential": {"lattice_angstrom": [[-8.308, 0.0, 0.0], [-4.154, -8.308, 0.0], [-1.837, 3.785, 40.493]], "species": ["W", "W", "W", "W", "W", "Ni", "Ni", "Ni", "Ni", "Ni", "Ni", "Ni", "Ni", "Ni", "Ni", "Ni", "Ni", "Ni", "Ni", "Ni", "Ni", "Ni", "Ni", "Ni", "Ni", "As", "As", "Ga", "As", "As", "In", "In", "In", "In", "As", "As", "As", "As", "Ga", "Ga", "Ga", "Ga", "As", "As", "As", "As", "In", "In", "In", "In", "As", "As", "As", "As", "Ga", "Ga", "Ga", "Ga", "As", "As", "As", "As", "In", "In", "In", "In", "As", "As", "As", "As", "Ga", "Ga", "Ga", "Ga", "As", "As", "As", "As", "In", "In", "In", "In", "As", "As", "As", "As", "Ga", "Ga", "Ga", "Ga", "Ga", "As", "As", "As", "As", "Ni", "Ni", "Ni", "Ni", "Ni", "Ni", "Ni", "Ni", "Ni", "Ni", "Ni", "Ni", "Ni", "Ni", "Ni", "Ni", "Ni", "Ni", "Ni", "Ni", "W", "W", "W", "W", "W", "Ni", "Ni", "Ni", "Ni", "Ni", "Ni", "Ni", "Ni", "Ni", "Ni", "Ni", "Ni", "Ni", "Ni", "Ni", "Ni", "Ni", "Ni", "Ni", "Ni", "W", "W", "W", "W", "W", "Ni", "Ni", "Ni", "Ni", "Ni", "Ni", "Ni", "Ni", "Ni", "Ni", "Ni", "Ni", "Ni", "Ni", "Ni", "Ni", "Ni", "Ni", "Ni", "Ni"], "cartesian_positions_angstrom": [[-8.636, -4.553, -16.17], [-8.637, -7.86, -16.169], [-8.636, -1.23, -16.159], [-4.481, -2.874, -16.159], [-4.481, -6.206, -16.153], [-6.94, -6.207, -15.342], [-6.948, -2.869, -15.348], [-2.795, -1.236, -15.347], [-2.813, -4.546, -15.328], [-11.121, -7.867, -15.326], [-9.485, -6.205, -14.54], [-9.491, -2.908, -14.521], [-5.313, -7.89, -14.514], [-5.336, -1.198, -14.52], [-5.313, -4.524, -14.514], [-7.717, -4.534, -13.785], [-7.718, -7.879, -13.783], [-3.624, -6.206, -13.716], [-7.76, -1.238, -13.708], [-3.606, -2.868, -13.707], [-6.093, -6.206, -12.767], [-6.144, -2.867, -12.705], [-1.99, -1.238, -12.704], [-10.338, -7.796, -12.646], [-10.338, -4.612, -12.638], [-8.611, -2.987, -12.358], [-4.462, -1.118, -12.353], [-8.481, -6.204, -12.345], [-4.448, -7.904, -12.286], [-4.448, -4.511, -12.284], [-10.493, -6.215, -10.462], [-2.107, -1.909, -10.27], [-6.257, -2.24, -10.263], [-6.312, -6.23, -10.268], [-4.164, -6.223, -8.721], [-8.42, -6.23, -8.682], [-8.323, -2.046, -8.648], [-4.167, -2.1, -8.646], [-8.311, -4.157, -7.289], [-4.138, -4.175, -7.281], [-4.157, 0.012, -7.286], [0.018, 0.032, -7.285], [-2.069, -4.157, -5.926], [-6.226, -4.159, -5.94], [-6.224, 0.003, -5.926], [-2.069, 0.006, -5.94], [-10.385, -6.231, -4.323], [-6.231, -6.231, -4.323], [-6.231, -2.077, -4.323], [-2.077, -2.077, -4.323], [-8.308, -6.231, -2.726], [-4.154, -6.231, -2.726], [-4.154, -2.077, -2.726], [-8.308, -2.077, -2.726], [-8.308, -4.154, -1.363], [-4.154, -4.154, -1.363], [-4.154, 0.0, -1.363], [0.0, 0.0, -1.363], [-2.077, -4.154, 0.0], [-6.231, -4.154, 0.0], [-6.231, 0.0, 0.0], [-2.077, 0.0, 0.0], [-10.385, -6.231, 1.597], [-6.231, -6.231, 1.597], [-6.231, -2.077, 1.597], [-2.077, -2.077, 1.597], [-8.308, -6.231, 3.195], [-4.154, -6.231, 3.195], [-4.154, -2.077, 3.195], [-8.308, -2.077, 3.195], [-8.308, -4.154, 4.557], [-4.154, -4.154, 4.557], [-4.154, 0.0, 4.557], [0.0, 0.0, 4.557], [-2.095, -4.156, 5.924], [-6.208, -4.157, 5.942], [-6.228, -0.008, 5.933], [-2.08, -0.001, 5.931], [-2.13, -2.082, 7.512], [-10.43, -6.231, 7.508], [-6.161, -2.076, 7.538], [-6.173, -6.24, 7.53], [-8.313, -2.122, 9.038], [-8.312, -6.204, 9.05], [-4.13, -6.248, 9.232], [-4.126, -2.078, 9.266], [-8.296, -4.158, 10.419], [-8.351, -0.126, 10.496], [-8.351, -8.192, 10.534], [-4.402, -4.175, 10.703], [-6.451, -4.079, 12.198], [-6.341, -0.805, 12.231], [-6.32, -7.349, 12.24], [-10.425, -5.754, 12.268], [-2.108, -2.405, 12.278], [-8.815, -4.085, 12.738], [-4.617, -2.487, 12.747], [-0.507, -0.688, 12.751], [-4.612, -5.658, 12.746], [-8.816, -7.48, 12.751], [-11.331, -7.404, 13.679], [-3.023, -0.755, 13.681], [-3.012, -4.078, 13.689], [-7.207, -2.394, 13.697], [-7.212, -5.77, 13.702], [-5.496, -4.078, 14.494], [-5.479, -0.782, 14.491], [-5.475, -7.378, 14.49], [-9.618, -5.753, 14.493], [-1.308, -2.41, 14.496], [-7.991, -4.081, 15.285], [-3.832, -5.738, 15.293], [-3.832, -2.422, 15.294], [-7.999, -0.742, 15.307], [-8.0, -7.421, 15.309], [-10.468, -7.411, 16.122], [-6.319, -5.735, 16.123], [-2.159, -0.751, 16.122], [-2.157, -4.082, 16.121], [-6.32, -2.426, 16.125], [-8.787, -5.743, 16.938], [-4.631, -4.082, 16.942], [-8.787, -2.42, 16.939], [-4.636, -0.767, 16.94], [-4.636, -7.396, 16.938], [-2.99, -5.744, 17.78], [-7.151, -4.082, 17.787], [-2.989, -2.42, 17.78], [-7.149, -0.757, 17.785], [-7.149, -7.406, 17.783], [-9.635, -7.407, 18.565], [-5.482, -5.742, 18.568], [-9.634, -4.082, 18.566], [-5.483, -2.422, 18.569], [-1.326, -0.756, 18.564], [-3.841, -7.404, 19.406], [-7.995, -5.746, 19.408], [-3.84, -4.082, 19.405], [-7.995, -2.42, 19.408], [-3.841, -0.76, 19.405], [-6.317, -0.758, 20.228], [-6.316, -7.406, 20.226], [-10.47, -5.744, 20.226], [-6.317, -4.082, 20.23], [-2.161, -2.42, 20.224], [-8.793, -7.408, 21.049], [-4.638, -5.743, 21.049], [-8.791, -4.084, 21.048], [-4.641, -2.421, 21.05], [-0.483, -0.758, 21.048], [-11.304, -7.403, 21.89], [-7.15, -5.748, 21.891], [-2.996, -4.081, 21.885], [-7.149, -2.421, 21.892], [-2.997, -0.761, 21.885], [-5.49, -0.758, 22.678], [-5.483, -7.407, 22.672], [-9.637, -5.744, 22.672], [-5.49, -4.085, 22.678], [-1.325, -2.422, 22.669], [-7.995, -0.758, 23.518], [-7.999, -7.414, 23.515], [-3.845, -5.738, 23.515], [-7.995, -4.086, 23.518], [-3.856, -2.422, 23.507]]}, "structure_relaxed_in_r2scan": {"lattice_angstrom": [[-8.308, 0.0, 0.0], [-4.154, -8.308, 0.0], [-1.828, 3.784, 40.488]], "species": ["W", "W", "W", "W", "W", "Ni", "Ni", "Ni", "Ni", "Ni", "Ni", "Ni", "Ni", "Ni", "Ni", "Ni", "Ni", "Ni", "Ni", "Ni", "Ni", "Ni", "Ni", "Ni", "Ni", "As", "As", "Ga", "As", "As", "In", "In", "In", "In", "As", "As", "As", "As", "Ga", "Ga", "Ga", "Ga", "As", "As", "As", "As", "In", "In", "In", "In", "As", "As", "As", "As", "Ga", "Ga", "Ga", "Ga", "As", "As", "As", "As", "In", "In", "In", "In", "As", "As", "As", "As", "Ga", "Ga", "Ga", "Ga", "As", "As", "As", "As", "In", "In", "In", "In", "As", "As", "As", "As", "Ga", "Ga", "Ga", "Ga", "Ga", "As", "As", "As", "As", "Ni", "Ni", "Ni", "Ni", "Ni", "Ni", "Ni", "Ni", "Ni", "Ni", "Ni", "Ni", "Ni", "Ni", "Ni", "Ni", "Ni", "Ni", "Ni", "Ni", "W", "W", "W", "W", "W", "Ni", "Ni", "Ni", "Ni", "Ni", "Ni", "Ni", "Ni", "Ni", "Ni", "Ni", "Ni", "Ni", "Ni", "Ni", "Ni", "Ni", "Ni", "Ni", "Ni", "W", "W", "W", "W", "W", "Ni", "Ni", "Ni", "Ni", "Ni", "Ni", "Ni", "Ni", "Ni", "Ni", "Ni", "Ni", "Ni", "Ni", "Ni", "Ni", "Ni", "Ni", "Ni", "Ni"], "cartesian_positions_angstrom": [[-8.642, -4.554, -16.182], [-8.645, -7.857, -16.177], [-8.641, -1.231, -16.171], [-4.485, -2.876, -16.172], [-4.486, -6.207, -16.166], [-6.951, -6.206, -15.35], [-6.965, -2.868, -15.346], [-2.81, -1.234, -15.346], [-2.828, -4.546, -15.317], [-11.135, -7.864, -15.319], [-9.499, -6.202, -14.543], [-9.496, -2.905, -14.533], [-5.315, -7.891, -14.537], [-5.34, -1.202, -14.534], [-5.317, -4.522, -14.538], [-7.717, -4.546, -13.804], [-7.724, -7.866, -13.794], [-3.64, -6.205, -13.717], [-7.762, -1.237, -13.714], [-3.609, -2.866, -13.711], [-6.1, -6.206, -12.767], [-6.158, -2.879, -12.699], [-2.01, -1.228, -12.704], [-10.334, -7.783, -12.633], [-10.344, -4.61, -12.605], [-8.588, -2.993, -12.37], [-4.46, -1.109, -12.361], [-8.474, -6.195, -12.348], [-4.448, -7.91, -12.294], [-4.455, -4.503, -12.296], [-10.502, -6.21, -10.464], [-2.078, -1.969, -10.297], [-6.226, -2.19, -10.282], [-6.326, -6.229, -10.28], [-4.179, -6.227, -8.708], [-8.428, -6.232, -8.661], [-8.306, -2.056, -8.644], [-4.144, -2.095, -8.639], [-8.302, -4.165, -7.288], [-4.142, -4.173, -7.289], [-4.147, 0.012, -7.285], [0.014, 0.023, -7.293], [-2.07, -4.153, -5.922], [-6.223, -4.159, -5.926], [-6.226, -0.001, -5.923], [-2.066, 0.006, -5.926], [-10.385, -6.231, -4.323], [-6.231, -6.231, -4.323], [-6.231, -2.077, -4.323], [-2.077, -2.077, -4.323], [-8.308, -6.231, -2.726], [-4.154, -6.231, -2.726], [-4.154, -2.077, -2.726], [-8.308, -2.077, -2.726], [-8.308, -4.154, -1.363], [-4.154, -4.154, -1.363], [-4.154, 0.0, -1.363], [0.0, 0.0, -1.363], [-2.077, -4.154, 0.0], [-6.231, -4.154, 0.0], [-6.231, 0.0, 0.0], [-2.077, 0.0, 0.0], [-10.385, -6.231, 1.597], [-6.231, -6.231, 1.597], [-6.231, -2.077, 1.597], [-2.077, -2.077, 1.597], [-8.308, -6.231, 3.195], [-4.154, -6.231, 3.195], [-4.154, -2.077, 3.195], [-8.308, -2.077, 3.195], [-8.308, -4.154, 4.557], [-4.154, -4.154, 4.557], [-4.154, 0.0, 4.557], [0.0, 0.0, 4.557], [-2.094, -4.151, 5.915], [-6.212, -4.153, 5.939], [-6.232, -0.001, 5.925], [-2.08, 0.005, 5.921], [-2.139, -2.075, 7.516], [-10.441, -6.224, 7.518], [-6.165, -2.066, 7.548], [-6.173, -6.24, 7.547], [-8.325, -2.102, 9.038], [-8.324, -6.192, 9.052], [-4.136, -6.234, 9.251], [-4.132, -2.061, 9.263], [-8.29, -4.139, 10.439], [-8.372, -0.112, 10.518], [-8.389, -8.182, 10.538], [-4.446, -4.147, 10.71], [-6.476, -4.099, 12.201], [-6.322, -0.822, 12.231], [-6.32, -7.355, 12.241], [-10.45, -5.758, 12.274], [-2.134, -2.414, 12.267], [-8.839, -4.092, 12.752], [-4.627, -2.545, 12.736], [-0.508, -0.713, 12.748], [-4.61, -5.634, 12.734], [-8.809, -7.464, 12.744], [-11.344, -7.413, 13.666], [-3.037, -0.765, 13.674], [-3.001, -4.081, 13.702], [-7.207, -2.403, 13.691], [-7.207, -5.776, 13.705], [-5.501, -4.089, 14.501], [-5.48, -0.784, 14.499], [-5.479, -7.39, 14.499], [-9.625, -5.763, 14.512], [-1.317, -2.411, 14.511], [-7.98, -4.087, 15.272], [-3.822, -5.746, 15.283], [-3.824, -2.433, 15.286], [-7.986, -0.75, 15.301], [-7.99, -7.426, 15.3], [-10.468, -7.415, 16.126], [-6.32, -5.745, 16.131], [-2.161, -0.756, 16.126], [-2.156, -4.085, 16.132], [-6.318, -2.432, 16.127], [-8.795, -5.748, 16.936], [-4.64, -4.09, 16.936], [-8.795, -2.425, 16.936], [-4.646, -0.773, 16.934], [-4.644, -7.402, 16.936], [-2.992, -5.751, 17.77], [-7.15, -4.088, 17.775], [-2.994, -2.425, 17.768], [-7.148, -0.766, 17.772], [-7.152, -7.411, 17.774], [-9.628, -7.407, 18.569], [-5.476, -5.744, 18.573], [-9.627, -4.083, 18.572], [-5.476, -2.426, 18.572], [-1.32, -0.759, 18.568], [-3.827, -7.405, 19.396], [-7.982, -5.746, 19.401], [-3.824, -4.085, 19.397], [-7.979, -2.421, 19.401], [-3.828, -0.764, 19.397], [-6.316, -0.76, 20.224], [-6.315, -7.409, 20.222], [-10.468, -5.747, 20.223], [-6.315, -4.085, 20.226], [-2.161, -2.422, 20.219], [-8.804, -7.41, 21.045], [-4.65, -5.746, 21.046], [-8.803, -4.085, 21.044], [-4.653, -2.425, 21.046], [-0.494, -0.762, 21.042], [-11.309, -7.408, 21.875], [-7.156, -5.751, 21.875], [-3.0, -4.083, 21.872], [-7.154, -2.424, 21.876], [-3.003, -0.765, 21.869], [-5.485, -0.757, 22.679], [-5.479, -7.41, 22.672], [-9.635, -5.742, 22.674], [-5.486, -4.085, 22.679], [-1.323, -2.421, 22.671], [-7.981, -0.754, 23.508], [-7.986, -7.413, 23.507], [-3.831, -5.737, 23.508], [-7.981, -4.087, 23.507], [-3.843, -2.42, 23.502]]}}, {"contact_face": "(001)", "contact_strains_percent": [3.4, 3.4], "area_angstrom2": 69.0, "formula": "As34Ga16In16Ni61W12", "electron_barrier_eV": 0.13, "hole_barrier_eV": 0.39, "interface_energy_J_per_m2": 0.83, "rough_electron_barriers_at_the_semiconductors_upper_and_lower_faces_from_the_field_in_its_middle_eV": [0.18, 0.07], "depth_of_the_deepest_atom_whose_bonding_differs_from_the_bulks_angstrom": 4.2, "k_mesh": [4, 4, 1], "largest_force_eV_per_angstrom": 0.055, "relaxation_settled": true, "thickest_mixed_layer_angstrom": 1.8, "contact_atoms": 73, "contact_atoms_over_3.6_angstrom_from_the_semiconductors": 32, "structure_from_the_learned_potential": {"lattice_angstrom": [[8.308, 0.0, 0.0], [0.0, 8.308, 0.0], [-1.82, -0.019, 35.495]], "species": ["Ni", "W", "Ni", "Ni", "Ni", "Ni", "W", "Ni", "Ni", "Ni", "As", "As", "Ni", "Ni", "Ni", "As", "Ni", "Ni", "Ni", "As", "As", "In", "In", "In", "In", "As", "As", "As", "As", "Ga", "Ga", "Ga", "Ga", "As", "As", "As", "As", "In", "In", "In", "In", "As", "As", "As", "As", "Ga", "Ga", "Ga", "Ga", "As", "As", "As", "As", "In", "In", "In", "In", "As", "As", "As", "As", "Ga", "Ga", "Ga", "Ga", "As", "As", "As", "As", "In", "In", "In", "In", "As", "As", "As", "As", "Ni", "As", "Ga", "Ni", "Ga", "Ni", "Ni", "Ni", "Ni", "Ga", "Ni", "Ga", "Ni", "Ni", "Ni", "Ni", "Ni", "Ni", "Ni", "W", "Ni", "W", "W", "W", "Ni", "Ni", "Ni", "Ni", "Ni", "Ni", "Ni", "Ni", "W", "W", "Ni", "Ni", "Ni", "Ni", "Ni", "Ni", "Ni", "Ni", "W", "W", "Ni", "Ni", "Ni", "Ni", "Ni", "Ni", "Ni", "Ni", "W", "W", "Ni", "Ni", "Ni", "Ni", "Ni", "Ni", "Ni", "Ni"], "cartesian_positions_angstrom": [[7.271, 1.947, -14.427], [3.941, 3.64, -14.453], [1.465, 2.874, -14.407], [6.417, 4.482, -14.405], [0.634, 5.333, -14.338], [2.284, 0.323, -14.338], [8.094, 7.79, -14.343], [5.614, 6.923, -14.316], [3.138, 6.046, -14.323], [4.738, 1.154, -14.341], [8.08, 3.674, -12.85], [3.96, 7.722, -12.818], [5.749, 2.762, -12.758], [0.6, 1.303, -12.747], [1.587, 6.952, -12.663], [2.968, 2.021, -12.68], [6.361, 0.325, -12.627], [7.259, 6.046, -12.609], [2.225, 4.431, -12.519], [4.954, 4.987, -12.478], [8.208, 7.888, -11.415], [6.156, 1.953, -10.414], [2.051, 5.84, -10.341], [2.013, 2.79, -10.194], [6.316, 6.147, -10.144], [8.229, 2.086, -8.716], [4.12, 6.301, -8.719], [4.126, 2.146, -8.705], [0.095, 6.106, -8.538], [0.024, -0.016, -7.326], [8.288, 4.063, -7.202], [4.128, 0.066, -7.313], [4.185, 4.203, -7.316], [6.233, 8.317, -5.959], [6.212, 4.154, -5.896], [2.075, 0.006, -5.93], [2.106, 4.143, -5.922], [6.231, 6.231, -4.323], [6.231, 2.077, -4.323], [2.077, 6.231, -4.323], [2.077, 2.077, -4.323], [0.0, 6.231, -2.726], [8.308, 2.077, -2.726], [4.154, 6.231, -2.726], [4.154, 2.077, -2.726], [0.0, 0.0, -1.363], [8.308, 4.154, -1.363], [4.154, 0.0, -1.363], [4.154, 4.154, -1.363], [6.231, 8.308, 0.0], [6.231, 4.154, 0.0], [2.077, 0.0, 0.0], [2.077, 4.154, 0.0], [6.231, 6.231, 1.597], [6.231, 2.077, 1.597], [2.077, 6.231, 1.597], [2.077, 2.077, 1.597], [0.0, 6.231, 3.195], [8.308, 2.077, 3.195], [4.154, 6.231, 3.195], [4.154, 2.077, 3.195], [0.0, 0.0, 4.557], [8.308, 4.154, 4.557], [4.154, 0.0, 4.557], [4.154, 4.154, 4.557], [6.207, 8.303, 5.9], [6.257, 4.186, 5.965], [2.105, 0.018, 5.922], [2.054, 4.212, 5.923], [1.943, 2.118, 7.52], [1.795, 6.298, 7.575], [6.371, 6.282, 7.59], [6.233, 2.065, 7.558], [4.07, 5.785, 9.024], [8.274, 1.065, 9.054], [0.354, 4.41, 9.265], [4.059, 2.868, 9.232], [8.1, 6.851, 9.396], [4.43, 0.159, 9.417], [6.88, 5.245, 10.849], [7.966, 2.783, 10.906], [1.479, 6.218, 10.921], [4.49, 4.418, 10.903], [5.451, 1.973, 10.932], [2.976, 1.158, 10.955], [3.836, 6.978, 11.046], [6.378, 7.898, 11.073], [0.513, 0.286, 11.104], [2.085, 3.518, 11.181], [2.924, 5.316, 12.666], [5.458, 6.053, 12.652], [7.989, 6.893, 12.657], [0.372, 4.452, 12.691], [7.126, 1.199, 12.694], [4.631, 0.319, 12.711], [3.816, 2.778, 12.72], [6.237, 3.546, 12.745], [1.277, 1.929, 12.739], [2.196, 7.876, 12.799], [6.292, 7.756, 14.359], [2.115, 3.641, 14.376], [4.591, 4.46, 14.37], [0.426, 0.296, 14.38], [5.449, 1.928, 14.414], [1.287, 6.105, 14.357], [7.948, 2.785, 14.399], [3.834, 6.92, 14.367], [7.09, 5.289, 14.366], [2.989, 1.179, 14.423], [6.275, 3.628, 16.086], [2.129, 7.765, 16.073], [4.618, 0.268, 16.07], [0.438, 4.456, 16.066], [5.463, 6.099, 16.069], [1.3, 1.942, 16.072], [7.956, 6.943, 16.06], [3.804, 2.815, 16.08], [7.101, 1.129, 16.078], [2.943, 5.308, 16.066], [6.288, 7.772, 17.769], [2.12, 3.622, 17.743], [4.596, 4.46, 17.764], [0.451, 0.275, 17.758], [5.45, 1.93, 17.764], [1.291, 6.103, 17.752], [7.955, 2.788, 17.754], [3.807, 6.949, 17.758], [7.107, 5.317, 17.758], [2.957, 1.128, 17.754], [6.278, 3.632, 19.402], [2.125, 7.756, 19.438], [4.598, 0.269, 19.474], [0.44, 4.472, 19.43], [5.459, 6.116, 19.47], [1.291, 1.93, 19.421], [7.962, 6.947, 19.488], [3.796, 2.775, 19.443], [7.121, 1.123, 19.459], [2.953, 5.314, 19.423]]}, "structure_relaxed_in_r2scan": {"lattice_angstrom": [[8.308, 0.0, 0.0], [0.0, 8.308, 0.0], [-1.828, -0.007, 35.48]], "species": ["Ni", "W", "Ni", "Ni", "Ni", "Ni", "W", "Ni", "Ni", "Ni", "As", "As", "Ni", "Ni", "Ni", "As", "Ni", "Ni", "Ni", "As", "As", "In", "In", "In", "In", "As", "As", "As", "As", "Ga", "Ga", "Ga", "Ga", "As", "As", "As", "As", "In", "In", "In", "In", "As", "As", "As", "As", "Ga", "Ga", "Ga", "Ga", "As", "As", "As", "As", "In", "In", "In", "In", "As", "As", "As", "As", "Ga", "Ga", "Ga", "Ga", "As", "As", "As", "As", "In", "In", "In", "In", "As", "As", "As", "As", "Ni", "As", "Ga", "Ni", "Ga", "Ni", "Ni", "Ni", "Ni", "Ga", "Ni", "Ga", "Ni", "Ni", "Ni", "Ni", "Ni", "Ni", "Ni", "W", "Ni", "W", "W", "W", "Ni", "Ni", "Ni", "Ni", "Ni", "Ni", "Ni", "Ni", "W", "W", "Ni", "Ni", "Ni", "Ni", "Ni", "Ni", "Ni", "Ni", "W", "W", "Ni", "Ni", "Ni", "Ni", "Ni", "Ni", "Ni", "Ni", "W", "W", "Ni", "Ni", "Ni", "Ni", "Ni", "Ni", "Ni", "Ni"], "cartesian_positions_angstrom": [[7.283, 1.942, -14.411], [3.944, 3.641, -14.467], [1.49, 2.868, -14.419], [6.417, 4.471, -14.419], [0.656, 5.325, -14.334], [2.289, 0.322, -14.34], [8.104, 7.797, -14.322], [5.608, 6.919, -14.285], [3.143, 6.047, -14.326], [4.754, 1.142, -14.37], [8.074, 3.662, -12.862], [3.936, 7.746, -12.812], [5.694, 2.771, -12.776], [0.665, 1.319, -12.726], [1.586, 6.937, -12.66], [3.018, 2.045, -12.688], [6.325, 0.361, -12.63], [7.268, 6.031, -12.603], [2.23, 4.432, -12.518], [4.95, 5.088, -12.542], [8.172, 7.917, -11.434], [6.155, 1.956, -10.427], [2.041, 5.838, -10.352], [2.0, 2.789, -10.227], [6.319, 6.12, -10.16], [8.23, 2.09, -8.716], [4.119, 6.286, -8.72], [4.112, 2.116, -8.713], [0.091, 6.119, -8.542], [0.013, -0.004, -7.33], [8.289, 4.071, -7.208], [4.127, 0.048, -7.316], [4.183, 4.18, -7.325], [6.228, 8.316, -5.955], [6.208, 4.152, -5.895], [2.067, 0.004, -5.929], [2.106, 4.143, -5.922], [6.231, 6.231, -4.323], [6.231, 2.077, -4.323], [2.077, 6.231, -4.323], [2.077, 2.077, -4.323], [0.0, 6.231, -2.726], [8.308, 2.077, -2.726], [4.154, 6.231, -2.726], [4.154, 2.077, -2.726], [0.0, 0.0, -1.363], [8.308, 4.154, -1.363], [4.154, 0.0, -1.363], [4.154, 4.154, -1.363], [6.231, 8.308, 0.0], [6.231, 4.154, 0.0], [2.077, 0.0, 0.0], [2.077, 4.154, 0.0], [6.231, 6.231, 1.597], [6.231, 2.077, 1.597], [2.077, 6.231, 1.597], [2.077, 2.077, 1.597], [0.0, 6.231, 3.195], [8.308, 2.077, 3.195], [4.154, 6.231, 3.195], [4.154, 2.077, 3.195], [0.0, 0.0, 4.557], [8.308, 4.154, 4.557], [4.154, 0.0, 4.557], [4.154, 4.154, 4.557], [6.204, 8.288, 5.892], [6.252, 4.146, 5.966], [2.108, 0.008, 5.91], [2.055, 4.208, 5.938], [1.941, 2.09, 7.52], [1.786, 6.312, 7.601], [6.389, 6.251, 7.584], [6.2, 2.022, 7.581], [4.088, 5.816, 9.022], [8.275, 1.078, 9.027], [0.292, 4.464, 9.286], [4.007, 2.862, 9.29], [8.12, 6.898, 9.377], [4.524, 0.16, 9.483], [6.898, 5.299, 10.915], [7.988, 2.771, 10.926], [1.439, 6.19, 10.97], [4.496, 4.458, 10.907], [5.444, 1.998, 10.951], [2.98, 1.17, 10.926], [3.8, 6.967, 11.058], [6.394, 7.909, 11.122], [0.518, 0.302, 11.102], [2.087, 3.529, 11.201], [2.924, 5.308, 12.697], [5.454, 6.078, 12.676], [7.997, 6.911, 12.686], [0.382, 4.468, 12.71], [7.128, 1.207, 12.712], [4.631, 0.338, 12.715], [3.811, 2.776, 12.726], [6.248, 3.553, 12.758], [1.278, 1.939, 12.744], [2.184, 7.886, 12.807], [6.284, 7.773, 14.366], [2.118, 3.641, 14.386], [4.607, 4.468, 14.373], [0.432, 0.307, 14.393], [5.444, 1.955, 14.411], [1.286, 6.123, 14.364], [7.946, 2.8, 14.412], [3.82, 6.934, 14.366], [7.095, 5.286, 14.372], [2.991, 1.171, 14.417], [6.272, 3.636, 16.084], [2.13, 7.774, 16.07], [4.632, 0.285, 16.078], [0.453, 4.469, 16.071], [5.456, 6.118, 16.066], [1.299, 1.956, 16.081], [7.936, 6.947, 16.064], [3.789, 2.816, 16.083], [7.104, 1.127, 16.081], [2.955, 5.305, 16.066], [6.285, 7.78, 17.769], [2.123, 3.629, 17.735], [4.619, 4.468, 17.766], [0.463, 0.281, 17.749], [5.449, 1.953, 17.766], [1.29, 6.128, 17.743], [7.935, 2.803, 17.746], [3.797, 6.957, 17.754], [7.101, 5.312, 17.756], [2.958, 1.114, 17.756], [6.286, 3.638, 19.409], [2.118, 7.759, 19.431], [4.606, 0.269, 19.48], [0.453, 4.493, 19.413], [5.452, 6.141, 19.472], [1.278, 1.95, 19.399], [7.946, 6.952, 19.482], [3.79, 2.778, 19.438], [7.124, 1.114, 19.451], [2.964, 5.318, 19.405]]}}, {"contact_face": "(211)", "contact_strains_percent": [4.6, -0.2], "area_angstrom2": 86.3, "formula": "As45Ga20In20Ni83W18", "electron_barrier_eV": 0.12, "hole_barrier_eV": 0.4, "interface_energy_J_per_m2": 0.68, "rough_electron_barriers_at_the_semiconductors_upper_and_lower_faces_from_the_field_in_its_middle_eV": [0.05, 0.19], "k_mesh": [4, 4, 1], "largest_force_eV_per_angstrom": 0.05, "relaxation_settled": true, "thickest_mixed_layer_angstrom": 1.1, "contact_atoms": 101, "contact_atoms_over_3.6_angstrom_from_the_semiconductors": 57, "structure_from_the_learned_potential": {"lattice_angstrom": [[-8.308, -4.154, 0.0], [4.154, -8.308, 0.0], [4.288, -1.388, 37.92]], "species": ["W", "W", "W", "Ni", "Ni", "Ni", "Ni", "Ni", "Ni", "Ni", "Ni", "Ni", "Ni", "Ni", "Ni", "W", "W", "W", "Ni", "Ni", "Ni", "Ni", "Ni", "Ni", "Ni", "Ni", "Ni", "As", "As", "As", "As", "As", "As", "In", "In", "In", "In", "In", "As", "As", "As", "As", "As", "Ga", "Ga", "Ga", "Ga", "Ga", "As", "As", "As", "As", "As", "In", "In", "In", "In", "In", "As", "As", "As", "As", "As", "Ga", "Ga", "Ga", "Ga", "Ga", "As", "As", "As", "As", "As", "In", "In", "In", "In", "In", "As", "As", "As", "As", "As", "Ga", "Ga", "Ga", "Ga", "Ga", "As", "As", "As", "As", "As", "In", "In", "In", "In", "In", "As", "As", "As", "As", "As", "Ga", "Ga", "Ga", "Ni", "Ga", "As", "Ga", "Ni", "As", "As", "As", "Ni", "Ni", "Ni", "Ni", "Ni", "Ni", "Ni", "Ni", "Ni", "Ni", "Ni", "Ni", "W", "W", "W", "Ni", "Ni", "Ni", "Ni", "Ni", "Ni", "Ni", "Ni", "Ni", "Ni", "Ni", "Ni", "W", "W", "W", "Ni", "Ni", "Ni", "Ni", "Ni", "Ni", "Ni", "Ni", "Ni", "Ni", "Ni", "Ni", "W", "W", "W", "Ni", "Ni", "Ni", "Ni", "Ni", "Ni", "Ni", "Ni", "Ni", "Ni", "Ni", "Ni", "W", "W", "W", "Ni", "Ni", "Ni", "Ni", "Ni", "Ni", "Ni", "Ni", "Ni", "Ni", "Ni", "Ni"], "cartesian_positions_angstrom": [[-1.217, -8.578, -15.993], [-5.37, -7.192, -16.011], [-1.211, -1.644, -15.992], [-3.305, -5.683, -15.582], [-7.443, -4.291, -15.588], [0.86, -7.079, -15.57], [-5.407, -9.649, -15.164], [-5.397, -2.717, -15.139], [-1.25, -4.103, -15.099], [0.76, -2.582, -14.789], [0.765, -9.519, -14.767], [-3.399, -8.13, -14.756], [-1.321, -6.593, -14.442], [-5.439, -5.226, -14.399], [2.895, -7.996, -14.389], [-3.402, -3.761, -13.973], [-3.399, -10.654, -13.976], [0.743, -5.148, -13.962], [-5.591, -7.645, -13.522], [-1.434, -8.966, -13.448], [-1.434, -2.07, -13.452], [-7.471, -4.768, -13.099], [0.9, -7.595, -13.054], [-3.347, -6.157, -13.057], [2.748, -5.886, -12.738], [-5.559, -3.051, -12.686], [-1.446, -4.452, -12.538], [0.478, -3.047, -12.482], [0.508, -9.944, -12.432], [-3.702, -8.57, -12.382], [-1.022, -6.749, -12.205], [-5.232, -5.216, -12.083], [3.118, -8.053, -12.046], [-2.162, -10.595, -10.404], [-2.115, -2.688, -10.281], [2.049, -5.677, -10.263], [-2.132, -5.586, -10.059], [-6.26, -6.894, -10.068], [-4.218, -2.105, -8.728], [-4.166, -10.38, -8.704], [-0.084, -2.049, -8.685], [0.022, -6.176, -8.642], [-4.172, -6.245, -8.58], [-4.054, -8.343, -7.263], [-4.224, -4.121, -7.261], [0.032, -8.317, -7.348], [-0.0, -4.109, -7.256], [-0.036, 0.023, -7.32], [2.116, -4.149, -5.933], [-6.284, -4.156, -5.917], [-2.005, -8.314, -5.916], [-2.102, -4.151, -5.922], [2.072, -8.308, -5.936], [2.077, -6.231, -4.323], [-6.231, -6.231, -4.323], [-2.077, -10.385, -4.323], [-2.077, -6.231, -4.323], [-2.077, -2.077, -4.323], [-4.154, -10.385, -2.726], [-4.154, -6.231, -2.726], [-4.154, -2.077, -2.726], [0.0, -6.231, -2.726], [0.0, -2.077, -2.726], [-4.154, -8.308, -1.363], [-4.154, -4.154, -1.363], [0.0, -8.308, -1.363], [0.0, -4.154, -1.363], [0.0, 0.0, -1.363], [2.077, -4.154, 0.0], [-6.231, -4.154, 0.0], [-2.077, -8.308, 0.0], [-2.077, -4.154, 0.0], [2.077, -8.308, 0.0], [2.077, -6.231, 1.597], [-6.231, -6.231, 1.597], [-2.077, -10.385, 1.597], [-2.077, -6.231, 1.597], [-2.077, -2.077, 1.597], [-4.154, -10.385, 3.195], [-4.154, -6.231, 3.195], [-4.154, -2.077, 3.195], [0.0, -6.231, 3.195], [0.0, -2.077, 3.195], [-4.154, -8.308, 4.557], [-4.154, -4.154, 4.557], [0.0, -8.308, 4.557], [0.0, -4.154, 4.557], [0.0, 0.0, 4.557], [2.07, -4.052, 5.93], [-6.239, -4.216, 5.931], [-2.055, -8.243, 5.924], [-2.062, -4.247, 5.946], [2.061, -8.286, 5.923], [-2.074, -10.381, 7.378], [-1.999, -2.107, 7.42], [1.957, -6.15, 7.452], [-2.037, -6.272, 7.7], [-6.08, -6.192, 7.684], [-4.2, -10.324, 8.908], [-4.157, -2.195, 8.959], [-0.021, -2.35, 9.095], [-4.057, -6.414, 9.402], [0.135, -6.2, 9.496], [3.873, -8.394, 9.908], [-3.227, -4.298, 10.277], [-0.132, -8.558, 10.438], [1.81, -7.21, 10.982], [-0.542, -4.11, 10.998], [-6.387, -3.842, 11.221], [-4.591, -9.731, 11.245], [-4.467, -2.566, 11.346], [-2.321, -7.97, 11.984], [-6.486, -6.837, 12.039], [1.899, -9.413, 12.056], [-4.617, -5.202, 12.069], [-0.323, -6.5, 12.115], [3.842, -7.919, 12.283], [-2.453, -3.658, 12.472], [1.689, -5.08, 12.536], [-2.528, -10.368, 12.624], [-4.549, -7.764, 12.946], [-0.391, -2.207, 12.987], [-0.403, -9.009, 12.983], [-2.54, -6.068, 13.316], [-6.713, -4.812, 13.414], [1.637, -7.481, 13.451], [-4.682, -3.252, 13.777], [-0.505, -4.624, 13.808], [-4.679, -10.137, 13.925], [-2.601, -1.717, 14.254], [-6.748, -7.276, 14.287], [-2.588, -8.554, 14.279], [-4.691, -5.708, 14.57], [-0.545, -7.057, 14.577], [3.621, -8.478, 14.661], [-2.682, -4.158, 14.958], [-2.663, -11.109, 15.027], [1.469, -5.554, 15.049], [-0.613, -9.591, 15.408], [-0.605, -2.662, 15.441], [-4.765, -8.168, 15.456], [1.424, -8.043, 15.856], [-2.72, -6.612, 15.827], [-6.87, -5.282, 15.872], [-4.826, -10.654, 16.294], [-0.681, -5.099, 16.239], [-4.819, -3.735, 16.235], [-2.77, -9.118, 16.652], [1.389, -3.589, 16.683], [-2.765, -2.205, 16.65], [-0.741, -7.59, 17.032], [-4.879, -6.202, 17.056], [-0.737, -0.677, 17.076], [1.315, -6.065, 17.468], [-2.832, -4.664, 17.441], [-2.83, -11.605, 17.461], [-0.782, -10.07, 17.863], [-4.933, -8.679, 17.904], [-0.78, -3.143, 17.89], [1.262, -8.531, 18.292], [-2.886, -7.137, 18.273], [-7.039, -5.76, 18.302], [3.319, -6.998, 18.702], [-0.837, -5.611, 18.679], [-4.988, -4.224, 18.679], [-2.949, -9.631, 19.102], [1.203, -4.093, 19.118], [-2.953, -2.703, 19.098], [-0.901, -8.091, 19.477], [-5.055, -6.703, 19.493], [-0.901, -1.17, 19.501], [-7.153, -3.789, 19.906], [1.149, -6.559, 19.901], [-3.001, -5.171, 19.889], [-0.95, -10.561, 20.323], [-5.103, -9.177, 20.354], [-0.95, -3.639, 20.339], [1.09, -9.038, 20.721], [-3.063, -7.648, 20.705], [-7.219, -6.269, 20.725], [3.138, -7.496, 21.125], [-1.017, -6.113, 21.125], [-5.167, -4.73, 21.128], [-3.118, -10.141, 21.555], [1.047, -4.603, 21.562], [-3.111, -3.212, 21.545]]}, "structure_relaxed_in_r2scan": {"lattice_angstrom": [[-8.308, -4.154, 0.0], [4.154, -8.308, 0.0], [4.291, -1.38, 37.896]], "species": ["W", "W", "W", "Ni", "Ni", "Ni", "Ni", "Ni", "Ni", "Ni", "Ni", "Ni", "Ni", "Ni", "Ni", "W", "W", "W", "Ni", "Ni", "Ni", "Ni", "Ni", "Ni", "Ni", "Ni", "Ni", "As", "As", "As", "As", "As", "As", "In", "In", "In", "In", "In", "As", "As", "As", "As", "As", "Ga", "Ga", "Ga", "Ga", "Ga", "As", "As", "As", "As", "As", "In", "In", "In", "In", "In", "As", "As", "As", "As", "As", "Ga", "Ga", "Ga", "Ga", "Ga", "As", "As", "As", "As", "As", "In", "In", "In", "In", "In", "As", "As", "As", "As", "As", "Ga", "Ga", "Ga", "Ga", "Ga", "As", "As", "As", "As", "As", "In", "In", "In", "In", "In", "As", "As", "As", "As", "As", "Ga", "Ga", "Ga", "Ni", "Ga", "As", "Ga", "Ni", "As", "As", "As", "Ni", "Ni", "Ni", "Ni", "Ni", "Ni", "Ni", "Ni", "Ni", "Ni", "Ni", "Ni", "W", "W", "W", "Ni", "Ni", "Ni", "Ni", "Ni", "Ni", "Ni", "Ni", "Ni", "Ni", "Ni", "Ni", "W", "W", "W", "Ni", "Ni", "Ni", "Ni", "Ni", "Ni", "Ni", "Ni", "Ni", "Ni", "Ni", "Ni", "W", "W", "W", "Ni", "Ni", "Ni", "Ni", "Ni", "Ni", "Ni", "Ni", "Ni", "Ni", "Ni", "Ni", "W", "W", "W", "Ni", "Ni", "Ni", "Ni", "Ni", "Ni", "Ni", "Ni", "Ni", "Ni", "Ni", "Ni"], "cartesian_positions_angstrom": [[-1.237, -8.589, -15.977], [-5.395, -7.204, -15.993], [-1.233, -1.663, -15.975], [-3.332, -5.694, -15.575], [-7.462, -4.309, -15.582], [0.846, -7.094, -15.567], [-5.44, -9.656, -15.157], [-5.425, -2.717, -15.131], [-1.281, -4.101, -15.078], [0.736, -2.594, -14.77], [0.75, -9.54, -14.759], [-3.424, -8.161, -14.758], [-1.334, -6.598, -14.45], [-5.45, -5.23, -14.4], [2.893, -8.004, -14.387], [-3.43, -3.773, -13.948], [-3.423, -10.675, -13.961], [0.7, -5.154, -13.951], [-5.605, -7.651, -13.512], [-1.462, -8.967, -13.436], [-1.442, -2.064, -13.411], [-7.455, -4.741, -13.093], [0.903, -7.585, -13.079], [-3.338, -6.158, -13.08], [2.733, -5.899, -12.747], [-5.574, -3.056, -12.687], [-1.466, -4.441, -12.521], [0.488, -3.076, -12.452], [0.476, -9.951, -12.436], [-3.722, -8.588, -12.386], [-1.011, -6.738, -12.215], [-5.207, -5.216, -12.088], [3.118, -8.054, -12.04], [-2.156, -10.628, -10.396], [-2.079, -2.666, -10.345], [2.058, -5.626, -10.274], [-2.125, -5.606, -10.073], [-6.244, -6.866, -10.057], [-4.183, -2.111, -8.733], [-4.167, -10.38, -8.692], [-0.073, -2.047, -8.677], [0.031, -6.184, -8.646], [-4.152, -6.234, -8.564], [-4.042, -8.344, -7.26], [-4.206, -4.116, -7.255], [0.036, -8.322, -7.356], [0.012, -4.119, -7.259], [-0.035, 0.024, -7.316], [2.127, -4.148, -5.929], [-6.279, -4.152, -5.917], [-1.996, -8.319, -5.912], [-2.091, -4.149, -5.916], [2.069, -8.304, -5.932], [2.077, -6.231, -4.323], [-6.231, -6.231, -4.323], [-2.077, -10.385, -4.323], [-2.077, -6.231, -4.323], [-2.077, -2.077, -4.323], [-4.154, -10.385, -2.726], [-4.154, -6.231, -2.726], [-4.154, -2.077, -2.726], [0.0, -6.231, -2.726], [0.0, -2.077, -2.726], [-4.154, -8.308, -1.363], [-4.154, -4.154, -1.363], [0.0, -8.308, -1.363], [0.0, -4.154, -1.363], [0.0, 0.0, -1.363], [2.077, -4.154, 0.0], [-6.231, -4.154, 0.0], [-2.077, -8.308, 0.0], [-2.077, -4.154, 0.0], [2.077, -8.308, 0.0], [2.077, -6.231, 1.597], [-6.231, -6.231, 1.597], [-2.077, -10.385, 1.597], [-2.077, -6.231, 1.597], [-2.077, -2.077, 1.597], [-4.154, -10.385, 3.195], [-4.154, -6.231, 3.195], [-4.154, -2.077, 3.195], [0.0, -6.231, 3.195], [0.0, -2.077, 3.195], [-4.154, -8.308, 4.557], [-4.154, -4.154, 4.557], [0.0, -8.308, 4.557], [0.0, -4.154, 4.557], [0.0, 0.0, 4.557], [2.072, -4.069, 5.926], [-6.239, -4.219, 5.915], [-2.052, -8.264, 5.902], [-2.062, -4.253, 5.937], [2.067, -8.281, 5.92], [-2.056, -10.393, 7.385], [-1.984, -2.112, 7.419], [1.963, -6.159, 7.483], [-2.049, -6.306, 7.675], [-6.062, -6.199, 7.664], [-4.176, -10.309, 8.917], [-4.134, -2.196, 8.952], [-0.003, -2.345, 9.105], [-4.045, -6.45, 9.357], [0.115, -6.204, 9.468], [3.903, -8.388, 9.917], [-3.31, -4.32, 10.281], [-0.142, -8.545, 10.425], [1.806, -7.239, 11.012], [-0.487, -4.113, 11.033], [-6.368, -3.822, 11.243], [-4.601, -9.715, 11.264], [-4.438, -2.531, 11.36], [-2.329, -7.962, 11.993], [-6.483, -6.816, 12.055], [1.877, -9.439, 12.069], [-4.613, -5.147, 12.155], [-0.324, -6.498, 12.125], [3.838, -7.901, 12.292], [-2.444, -3.694, 12.452], [1.686, -5.08, 12.556], [-2.518, -10.353, 12.637], [-4.547, -7.75, 12.934], [-0.396, -2.181, 12.993], [-0.388, -8.97, 12.988], [-2.542, -6.073, 13.344], [-6.713, -4.794, 13.447], [1.648, -7.474, 13.471], [-4.672, -3.222, 13.799], [-0.506, -4.609, 13.816], [-4.67, -10.127, 13.94], [-2.603, -1.723, 14.266], [-6.755, -7.276, 14.299], [-2.584, -8.55, 14.286], [-4.698, -5.699, 14.598], [-0.549, -7.042, 14.583], [3.615, -8.469, 14.669], [-2.67, -4.161, 14.967], [-2.65, -11.104, 15.039], [1.479, -5.553, 15.06], [-0.616, -9.573, 15.418], [-0.606, -2.644, 15.455], [-4.767, -8.152, 15.459], [1.423, -8.034, 15.871], [-2.718, -6.599, 15.844], [-6.872, -5.273, 15.889], [-4.824, -10.661, 16.293], [-0.682, -5.099, 16.231], [-4.819, -3.741, 16.239], [-2.783, -9.11, 16.648], [1.38, -3.576, 16.686], [-2.777, -2.19, 16.653], [-0.738, -7.589, 17.036], [-4.876, -6.203, 17.065], [-0.739, -0.677, 17.085], [1.305, -6.05, 17.477], [-2.837, -4.646, 17.447], [-2.837, -11.591, 17.469], [-0.79, -10.067, 17.866], [-4.945, -8.675, 17.899], [-0.787, -3.138, 17.892], [1.249, -8.532, 18.294], [-2.895, -7.141, 18.273], [-7.047, -5.762, 18.306], [3.304, -6.989, 18.694], [-0.856, -5.602, 18.67], [-5.002, -4.216, 18.679], [-2.958, -9.634, 19.097], [1.197, -4.1, 19.121], [-2.956, -2.707, 19.1], [-0.915, -8.088, 19.477], [-5.065, -6.704, 19.497], [-0.915, -1.166, 19.504], [-7.165, -3.781, 19.906], [1.136, -6.556, 19.9], [-3.013, -5.167, 19.886], [-0.969, -10.565, 20.31], [-5.119, -9.186, 20.344], [-0.965, -3.651, 20.326], [1.072, -9.034, 20.722], [-3.077, -7.644, 20.706], [-7.232, -6.266, 20.725], [3.13, -7.508, 21.11], [-1.023, -6.125, 21.109], [-5.172, -4.745, 21.119], [-3.14, -10.13, 21.554], [1.025, -4.599, 21.566], [-3.132, -3.211, 21.541]]}}], "notes_on_the_results": {"notes": ["in cell 4 the two interfaces together are rich in the semiconductor's anions, as the search could choose among a face's endings and add atoms; a real contact with fewer to draw on could have another barrier", "at electron barriers under 0.17 eV the Fermi level is inside r²SCAN's own conduction band, whose electrons may hold the barrier up", "in 1 of its 4 cells the two crystals have mixed, so the interface isn't abrupt: the barrier there is that of the mixed layer found, and not of the contact's own crystal and face, and the interface energy includes the heat of that reaction, as far as this thin cell and short search let it go", "the search could add or remove atoms at the chemical potentials given, as if from a reservoir, and the interface energy includes what that gained; had the two crystals been their only source, with pure elements left over or the alloy's proportions shifted, the same cells would give 0.82 J/m², or less if those elements reacted in turn", "along (001) this ordered alloy is a stack of pure planes, and the search tried only three of each face's four endings, so which parent compound's layer meets the contact, and a surplus of up to a plane, may come from that limit or from only a slight preference", "the calculated gap is 0.2 to 0.4 eV narrower than the measured one"]}, "run_times": ["structure search with the learned potential PET-MAD, 8 runs (139 to 237 atoms): 758 to 1,619 s each on 16 vCPUs (AMD EPYC).", "r²SCAN relaxation in our DFT code (237 atoms): 358 s on 60 vCPUs (AMD EPYC).", "r²SCAN single point in our DFT code (237 atoms): 1,123 s on 60 vCPUs (AMD EPYC).", "r²SCAN relaxation in our DFT code, 3 runs (139 to 186 atoms): 266 to 354 s each on 16 vCPUs (AMD EPYC).", "r²SCAN single point in our DFT code, 2 runs (165 to 186 atoms): 211 to 489 s each on 60 vCPUs (AMD EPYC, Intel Xeon).", "r²SCAN single point in our DFT code (139 atoms): 374 s on 16 vCPUs (Intel Xeon)."]}